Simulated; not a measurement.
{"formula": "Mg6PtIn3", "space_group": "Pnnm", "property": "orbital make-up of the electronic states", "method": {"name": "r²SCAN, with Löwdin's projections of the states", "program": "our DFT code", "known_error": "In our tests on 61 crystals, our DFT code and VASP agreed within 0.05 eV on a centre and 1 point on a share nine times in ten, but another choice of orbitals often changes a share by 10 to 60% of itself, and typically moves a centre by 0.1 eV, or by 0.3 for an early metal's d and 0.7 for a metal's p."}, "notes": ["Our DFT code projects the states on free atoms' orbitals, made orthogonal by Löwdin's method, and our own script averages over energy, so counts and shares are approximate.", "A shell's centre is the mean energy of the middle 80% of its filled states, over all its element's atoms, and its marks are the means around their 10% and 90% points. Its count includes its share of the bonds, so a formally empty shell has one too.", "Energies are from the Fermi level, and states are counted down to −12 eV, or −17 for In 5s and In 5p. A shell may have gaps between its marks, so its centre is a mean and needn't be a level. Weight in a distant band can pull a mark far out, and the centre too.", "Densities of states are of both spins, and are converged to about 5%, except beside narrow peaks and in dips. Those at the Fermi level are averaged over about 0.1 eV, so beside a steep edge they take in its tail.", "These states are calculated without spin–orbit coupling, which would split In 5p and Pt 5d."], "caution": "Some of these results are doubtful; see the notes after them.", "values": {"filled_shells": {"Pt 5d": {"electrons_per_atom": 9.5, "centre_eV": -3.43, "lower_mark_eV": -4.0, "upper_mark_eV": -2.4}, "In 5s": {"electrons_per_atom": 1.5, "centre_eV": -5.47, "lower_mark_eV": -8.2, "upper_mark_eV": -1.6}, "In 5p": {"electrons_per_atom": 3.0, "centre_eV": -2.71, "lower_mark_eV": -6.2, "upper_mark_eV": -0.6}}, "states_at_the_fermi_level_per_eV_per_atom": 0.33, "mean_states_per_eV_per_atom_in_ranges_from_the_fermi_level": {"−1.5 to 0 eV": 0.37, "−0.3 to 0 eV": 0.34, "0 to 0.3 eV": 0.35, "0 to 1.5 eV": 0.34}, "shares_at_the_fermi_level_percent": {"In 5p": 45, "In 5s": 9, "Pt 5d": 4, "the rest": 43}, "states_at_the_fermi_level_per_eV_per_atom_of_its_element": {"Pt 5d": 0.12, "In 5s": 0.095, "In 5p": 0.5}}, "structure": {"cell": {"a": 8.574, "b": 11.224, "c": 4.578}, "sites": [["Mg", "4g", 0.0269, 0.2347, 0], ["Mg", "4g", 0.2824, 0.8856, 0], ["Mg", "4g", 0.352, 0.5638, 0], ["Pt", "2a", 0, 0, 0], ["In", "2c", 0, 0.5, 0], ["In", "4g", 0.3515, 0.1697, 0]], "relaxed_in": "r²SCAN", "starting_structure": "a calculated one from the Alexandria database"}, "ground_state": {"method": "r²SCAN", "program": "our DFT code", "energy_above_hull_meV_per_atom": 60, "magnetic_order": "none"}, "notes_on_the_results": {"notes": ["Within 1.5 eV of the Fermi level the density of states, per eV and atom and averaged over about 0.1 eV, is highest (0.41) at −1.30 eV. Within 1.5 eV of the Fermi level it is lowest (0.30) at +0.90 eV.", "The rest of the states lies in shells that aren't named, such as most elements' outer s, or in no orbital, as between the atoms. At the Fermi level it is so large that the named shells are a poor description. Most metals' empty p shells aren't projected on, so their neighbours' counts and shares take in part of that weight."]}, "run_times": {"this_property": ["Our DFT code, r²SCAN single point with density of states (20 atoms, 128 k-points, 672-point k-mesh for the density of states): 39 s on 16 vCPUs (AMD EPYC)."]}}